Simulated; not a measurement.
{"formula": "Mn2FeCo", "space_group": "F-43m", "property": "relaxed structure and formation energy", "method": {"name": "r²SCAN", "program": "dft", "known_error": "On magnetic metals in our tests, it missed measured formation enthalpies by 0.08 eV per atom and volumes by 2% on average. Its competing phases and elements may have used one too. Put on one zero, their energies agreed within 0.13 meV per atom in nine of ten, but about one magnetic run in fifty ended in another state."}, "notes": ["A learned potential took the relaxation's first steps, and DFT finished it. No distortion of lower symmetry was looked for, except any that an order of spins or orbitals brings, so the crystal may be unstable against one.", "The hull is built from a list of measured and predicted phases of these elements, in the same method. Most of those were relaxed by a learned potential and then loosely by DFT, which in a few left the potential's cell as it was.", "In our tests the cohesive energies of 22 transition metals missed by 0.4 eV per atom on average, and a compound carries its elements' errors in proportion.", "The states at the Fermi level are averaged over about 0.1 eV.", "A label such as Mn1 counts that element's sites, in the structure's order.", "The formation energy is relative to antiferromagnetic δ-Mn (lower in r²SCAN than its usual form), ferromagnetic bcc Fe and ferromagnetic fcc Co (lower in r²SCAN than its usual form).", "Our list of phases has no other structure of this formula, so none was compared.", "r²SCAN puts the magnetic metals Cr, Fe and Co too low in energy beside many of their compounds, so one that has been made can seem unstable, most of all where that element is among its competing phases. In our tests, the formation energies of CoSb, Co₂P, Zr₂Co, HfCo₂, FeGe, FeSi and Cr₃Si lay about 0.1 to 0.2 eV per atom above measured ones, but those of Pt's alloys with Cr or Fe (CrPt₃, FePt, FePt₃ and Fe₃Pt) lay about as far below.", "r²SCAN can give a metal moments that are too large, or that the real one lacks, and can choose the wrong order.", "r²SCAN's large moments on Mn made several metals' volumes over 5% too large in our tests."], "caution": "Some of these results are doubtful; see the notes after them.", "values": {"formation_energy_eV_per_atom": 0.037, "energy_above_hull_meV_per_atom": 207, "cohesive_energy_eV_per_atom": 3.93, "band_gap_eV": 0.0, "states_at_fermi_level_per_eV_per_atom": 0.87, "unenhanced_sommerfeld_coefficient_mJ_per_K2_per_mol_of_atoms": 2.04, "density_g_per_cm3": 7.39, "volume_Å3_per_atom": 12.62, "magnetic_order": "ferrimagnetic", "kind_of_order_is_decided_in_this_method": false, "net_moment_μB_per_formula_unit": 4.31, "dimensions_of_bonding": 3, "is_polar": false, "nearest_neighbours_Å": {"Mn–Co": 2.54, "Mn–Fe": 2.54, "Mn–Mn": 2.54}, "neighbours": {"Mn1": "4 Mn at 2.54 Å, 4 Co at 2.54 Å and 6 Fe at 2.93 Å", "Mn2": "4 Fe at 2.54 Å, 4 Mn at 2.54 Å and 6 Co at 2.93 Å", "Fe": "10 Mn (4 at 2.54 and 6 at 2.93 Å) and 4 Co at 2.54 Å", "Co": "10 Mn (4 at 2.54 and 6 at 2.93 Å) and 4 Fe at 2.54 Å"}, "lowest_mixture_of_other_formulas": [{"formula": "Mn2Co", "space_group": "I4/mmm", "share_of_atoms": 0.75, "formation_energy_eV_per_atom": -0.227, "structure_is_from": "our own calculations"}, {"formula": "Fe", "share_of_atoms": 0.25}], "energy_above_that_mixture_meV_per_atom": 207}, "structure": {"cell": {"a": 5.866}, "sites": [["Mn", "4a", 0, 0, 0], ["Mn", "4c", 0.25, 0.25, 0.25], ["Fe", "4b", 0.5, 0.5, 0.5], ["Co", "4d", 0.75, 0.75, 0.75]], "relaxed_in": "r²SCAN", "before_relaxation": {"source": "a calculated one from the Alexandria database", "space_group": "I-4m2", "cell": {"a": 3.521, "c": 7.121}, "sites": [["Mn", "2a", 0, 0, 0], ["Mn", "2c", 0, 0.5, 0.25], ["Fe", "2b", 0, 0, 0.5], ["Co", "2d", 0, 0.5, 0.75]]}}, "notes_on_the_results": {"notes": ["The crystal's relaxation moved far from the starting structure.", "The crystal's relaxation began in space group I-4m2 with 4 atoms in the primitive cell, and ended within 0.03 Å of the higher symmetry of space group F-43m.", "The magnetic order is undecided, since the lowest states are too close to rank with confidence."]}, "run_times": {"relaxation_and_ground_state": ["The learned potential PET-OMat, first guess at the structure, which DFT may not use (4 atoms): 9 s on 4 vCPUs (Intel Xeon).", "r²SCAN single point, 20 runs (spin-polarised): from 5 s (4 atoms, 200 k-points) to 51 s (8 atoms, 512 k-points, light settings) on 4 vCPUs, summing to 7.4 min.", "r²SCAN relaxation, 8 runs (spin-polarised): from 15 s (4 atoms, 16×16×16 k-mesh, 4 steps) to 91 s (8 atoms, 864 k-points, 5 steps) on 4 vCPUs, summing to 5.6 min.", "r²SCAN relaxation (4 atoms, 16×16×16 k-mesh, spin-polarised, 5 steps): 14 s on 16 vCPUs (Intel Xeon 6975P-C).", "r²SCAN single point, 8 runs (spin-polarised, light settings): from 20 s (4 atoms, 972 k-points) to 3.3 min (8 atoms, 512 k-points) on 4 vCPUs, summing to 9.6 min.", "r²SCAN single point with band energies (4 atoms, 16×16×16 k-mesh, bands at 145 k-points, spin-polarised): 26 s on 4 vCPUs (Intel Xeon 6975P-C).", "Together these used 97 vCPU-minutes."]}}